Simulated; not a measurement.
{"material": "amorphous SiO₂/largely crystalline HfO₂ with an oxide layer of 50% Mo and 50% Ta", "family": "dipole layers between amorphous silica and largely crystalline hafnia", "design": {"dopant": "Mo", "codopant": "Ta", "share": 50}, "added_cations_1e14_per_cm2": {"Mo": 3.63, "Ta": 3.63}, "method": "Learned potentials made this structure. NEP89 quenched the two films, and PET-MAD relaxed them, and then, with every mass set to 25 u, melted the middle of the stack at 5000 K, held it at 3200 K for 4.5 ps, cooled it to 1400 K in 9 ps and then to 100 K, and relaxed it. r²SCAN at 500 eV (PAW, Γ point, dipole correction) then relaxed it for up to 12 steps, towards 0.12 eV/Å. Atoms tagged 0 stayed where the potentials put them, and those tagged 2 moved as one body. The undoped stacks' and crystalline oxides' values were calculated beforehand in the DFT code, with the same PAW files. A threshold shift is the vacuum step of a blank, which is the same stack with a layer of HfO₂, less this stack's.", "check_against_measurements": "This method missed its check: for six elements, differences between mean shifts were 0.32 V off, where 0.25 was allowed and predicting no change gives 0.44. That supports a large change's direction, and not its size. The other quantities are unchecked. No measured shift was compared for Mo.", "limits": "There is no silicon channel, gate metal or fixed charge, and the layer was put at the interface by hand. The potentials have no explicit long-range electrostatics. PET-MAD's energies favour large dipoles more than r²SCAN's do, so it probably exaggerates differences between layers. The slab's free faces can set its gap. The melt's height is fixed by an assumed volume for each oxide, which the added thickness mostly repeats.", "note": "This is one small glass. Its step scatters from glass to glass by 0.6 to 1.2 V, depending on the layer, so only the mean of many is a prediction. A state's shares are as the DFT code divides it among the atoms, and another division would give other shares.", "zero_of_the_shifts": "The blank only adds HfO₂ to HfO₂, which should shift nothing, yet its vacuum step lies 0.26 ± 0.05 V from that of the stack with no layer, for an unknown cause. So the zero of these shifts is unsure by about that much, and those from the blank were mostly more negative than the measured ones.", "threshold_shift_of_all_cells_V": {"mean": -0.344, "standard_error": 0.074, "cells": 125, "mean_from_the_stack_with_no_layer": -0.078}, "r2SCAN": {"vacuum_step_hafnia_less_silica_eV": -1.064, "slab_gap_eV": 0.975, "highest_filled_state_shares": {"O": 0.94, "Si": 0.06, "Hf": 0.0, "Ta": 0.0, "Mo": 0.0}, "lowest_empty_state_shares": {"O": 0.38, "Si": 0.0, "Hf": 0.02, "Ta": 0.1, "Mo": 0.51}, "threshold_shift_V": -0.038, "largest_force_left_eV_per_angstrom": 0.06, "dopants": {"Mo": {"effective_coordination_number": 3.97, "oxygen_bond_angstrom": 1.78, "share_of_its_oxygens_on_Si": 0.06, "share_of_its_oxygens_on_Hf": 0.44}, "Ta": {"effective_coordination_number": 4.57, "oxygen_bond_angstrom": 1.913, "share_of_its_oxygens_on_Si": 0.44, "share_of_its_oxygens_on_Hf": 0.19}}, "Si_O_Si_bridges": 43, "oxygens_on_one_Si": 9, "O_O_bonds": 0}, "structure_from_the_learned_potentials": {"cell_angstrom": [10.5, 10.5, 30.0], "elements": "O Si O Si O O Si Si O Si O Si O O O O Si O O O O Si Si O O O Si O O O O O Si O O O O Si O O O O Si O O Si Si Si O O O Si O O Si O O O O O O Si Si O O O O O Si Si Si Si O O O O O Hf O Hf O Hf O O O O Hf O O O Hf O O O Hf Hf O O O O O Hf O O O Hf O O O O O Hf Hf Hf Hf Hf Hf O O Hf O O O O Hf Hf O Hf O O Hf O Hf O O O O Hf Hf Hf O O O O O O O O O Ta O O O O O Mo O O O O Ta O O O Ta O O O O O Mo Mo Mo Ta", "tags": "110001111000001110101000011001101010100010010100000011001001111111111100121211121111221212211211111221221222122112122122212212122222111122121211111111111111111111111111111111", "positions_angstrom": [[3.096, 10.329, 12.886], [5.891, 2.921, 10.45], [5.775, 4.204, 5.383], [0.482, 7.724, 6.026], [7.397, 4.171, 7.393], [2.776, 3.647, 9.769], [5.456, 10.464, 10.516], [4.573, 9.728, 13.196], [5.394, 4.176, 9.589], [7.151, 4.893, 5.946], [1.87, 5.605, 8.262], [2.647, 4.184, 8.272], [4.549, 8.046, 6.284], [10.038, 4.964, 7.258], [7.356, 2.526, 9.638], [9.265, 8.693, 11.563], [5.853, 5.765, 9.629], [0.224, 9.252, 5.482], [7.916, 7.712, 9.449], [6.677, 8.81, 7.397], [5.074, 1.553, 10.238], [1.114, 0.074, 5.934], [10.056, 5.0, 5.626], [2.691, 8.866, 8.187], [0.391, 0.531, 7.303], [1.21, 4.482, 11.677], [2.5, 3.579, 11.346], [0.072, 7.45, 7.602], [1.223, 1.496, 5.153], [10.167, 5.765, 9.786], [0.54, 0.51, 12.484], [8.544, 4.627, 5.122], [2.796, 8.927, 9.82], [0.797, 4.043, 5.146], [2.363, 2.055, 11.751], [3.434, 2.932, 5.438], [6.848, 10.169, 9.72], [5.918, 7.465, 6.915], [4.088, 4.281, 7.536], [10.306, 6.548, 5.144], [1.557, 8.801, 17.304], [8.363, 1.619, 7.488], [0.286, 5.98, 8.282], [9.427, 3.439, 10.981], [2.669, 10.062, 5.988], [5.135, 4.149, 12.94], [9.507, 0.617, 8.11], [7.537, 9.067, 8.743], [5.611, 6.534, 8.208], [2.092, 7.518, 5.974], [8.942, 9.605, 8.215], [4.738, 3.371, 6.34], [8.514, 1.026, 11.846], [9.793, 1.282, 9.558], [7.131, 2.637, 7.877], [1.788, 3.089, 7.4], [9.445, 5.799, 12.155], [5.706, 2.26, 7.11], [6.842, 6.506, 5.978], [7.313, 5.564, 10.337], [4.396, 9.402, 10.003], [8.854, 1.993, 10.636], [5.396, 6.985, 12.272], [4.992, 6.547, 10.765], [3.713, 4.166, 12.212], [2.298, 7.641, 10.546], [5.639, 10.357, 12.124], [2.035, 10.298, 10.397], [2.033, 0.489, 11.847], [10.249, 4.819, 11.155], [1.808, 2.898, 5.762], [3.081, 8.616, 6.622], [5.11, 9.981, 14.695], [1.905, 9.028, 24.874], [8.932, 2.795, 21.066], [5.405, 9.025, 24.87], [5.455, 0.186, 21.188], [0.1, 6.974, 20.829], [5.204, 7.94, 20.728], [3.656, 2.628, 24.436], [10.198, 7.978, 18.866], [3.702, 1.388, 20.765], [1.962, 7.928, 20.356], [7.123, 0.251, 19.299], [3.658, 4.098, 23.045], [7.157, 4.096, 23.054], [5.53, 4.119, 19.485], [1.914, 6.584, 24.818], [8.901, 8.088, 21.006], [0.155, 4.1, 23.057], [7.155, 2.623, 24.44], [6.945, 7.546, 12.245], [7.258, 2.969, 19.182], [8.905, 6.584, 24.825], [3.64, 6.626, 20.739], [0.165, 1.638, 20.686], [6.427, 8.13, 15.862], [8.246, 10.039, 14.295], [1.877, 5.494, 21.215], [1.909, 3.776, 24.866], [7.159, 1.371, 22.854], [5.51, 9.44, 19.342], [3.664, 6.626, 22.86], [0.148, 1.374, 22.859], [5.39, 2.758, 21.0], [5.408, 5.215, 23.342], [0.153, 9.346, 23.06], [7.158, 6.624, 22.863], [5.519, 5.68, 13.219], [3.654, 9.346, 23.053], [8.903, 3.775, 24.874], [8.848, 4.217, 19.584], [1.714, 4.334, 19.292], [3.657, 7.877, 24.447], [1.756, 9.59, 19.141], [0.155, 7.879, 24.454], [8.905, 5.216, 23.35], [1.841, 0.278, 21.183], [5.406, 1.332, 24.806], [7.155, 7.876, 24.45], [3.654, 1.371, 22.854], [8.888, 0.266, 21.172], [7.157, 9.343, 23.056], [5.407, 6.582, 24.82], [8.756, 9.512, 19.441], [0.154, 2.628, 24.444], [5.514, 10.102, 17.22], [5.406, 10.46, 23.337], [0.157, 6.626, 22.868], [8.903, 9.027, 24.878], [1.904, 10.463, 23.343], [5.403, 3.774, 24.867], [7.107, 6.884, 20.724], [4.345, 8.014, 18.016], [7.106, 5.453, 19.324], [8.857, 5.529, 21.222], [1.904, 1.336, 24.811], [8.904, 10.463, 23.344], [7.176, 1.635, 20.768], [1.908, 5.216, 23.344], [7.17, 8.208, 19.163], [8.901, 1.333, 24.817], [1.484, 5.912, 17.474], [5.406, 5.463, 21.208], [5.523, 3.906, 17.268], [2.29, 3.549, 17.414], [1.319, 0.141, 15.42], [10.281, 7.63, 15.992], [4.316, 2.268, 18.883], [8.343, 7.004, 11.161], [4.153, 1.802, 15.977], [2.107, 2.733, 20.51], [5.153, 3.388, 14.346], [4.49, 8.117, 12.919], [8.46, 9.76, 17.208], [6.227, 3.126, 15.843], [3.674, 5.148, 19.326], [9.176, 5.425, 17.434], [7.561, 4.063, 15.47], [6.177, 3.322, 11.973], [7.233, 10.015, 15.932], [3.635, 10.241, 19.486], [0.039, 0.133, 19.283], [6.977, 1.464, 15.986], [9.503, 9.995, 12.847], [2.136, 0.778, 17.783], [3.014, 8.348, 15.227], [0.026, 3.063, 19.14], [0.205, 8.871, 13.902], [0.075, 5.552, 19.458], [1.29, 8.968, 15.459], [3.243, 2.064, 17.41], [10.411, 6.649, 17.485], [4.696, 8.63, 16.313]]}, "structure_after_r2SCAN": {"cell_angstrom": [10.5, 10.5, 30.0], "elements": "O Si O Si O O Si Si O Si O Si O O O O Si O O O O Si Si O O O Si O O O O O Si O O O O Si O O O O Si O O Si Si Si O O O Si O O Si O O O O O O Si Si O O O O O Si Si Si Si O O O O O Hf O Hf O Hf O O O O Hf O O O Hf O O O Hf Hf O O O O O Hf O O O Hf O O O O O Hf Hf Hf Hf Hf Hf O O Hf O O O O Hf Hf O Hf O O Hf O Hf O O O O Hf Hf Hf O O O O O O O O O Ta O O O O O Mo O O O O Ta O O O Ta O O O O O Mo Mo Mo Ta", "tags": "110001111000001110101000011001101010100010010100000011001001111111111100121211121111221212211211111221221222122112122122212212122222111122121211111111111111111111111111111111", "positions_angstrom": [[2.978, 10.34, 12.806], [5.836, 2.904, 10.458], [5.775, 4.204, 5.383], [0.482, 7.724, 6.026], [7.397, 4.171, 7.393], [2.734, 3.604, 9.75], [5.386, 10.428, 10.512], [4.426, 9.706, 13.152], [5.356, 4.164, 9.597], [7.151, 4.893, 5.946], [1.87, 5.605, 8.262], [2.647, 4.184, 8.272], [4.549, 8.046, 6.284], [10.038, 4.964, 7.258], [7.311, 2.53, 9.632], [8.967, 8.806, 11.598], [5.779, 5.761, 9.637], [0.224, 9.252, 5.482], [7.905, 7.706, 9.453], [6.677, 8.81, 7.397], [5.035, 1.53, 10.249], [1.114, 0.074, 5.934], [10.056, 5.0, 5.626], [2.691, 8.866, 8.187], [0.391, 0.531, 7.303], [1.15, 4.522, 11.642], [2.376, 3.536, 11.308], [0.072, 7.45, 7.602], [1.223, 1.496, 5.153], [10.12, 5.756, 9.751], [0.385, 0.384, 12.468], [8.544, 4.627, 5.122], [2.694, 8.89, 9.827], [0.797, 4.043, 5.146], [2.08, 2.039, 11.706], [3.434, 2.932, 5.438], [6.785, 10.139, 9.712], [5.918, 7.465, 6.915], [4.088, 4.281, 7.536], [10.306, 6.548, 5.144], [1.062, 8.75, 17.349], [8.363, 1.619, 7.488], [0.286, 5.98, 8.282], [9.374, 3.475, 10.954], [2.669, 10.062, 5.988], [5.003, 4.078, 12.938], [9.507, 0.617, 8.11], [7.537, 9.067, 8.743], [5.611, 6.534, 8.208], [2.092, 7.518, 5.974], [8.942, 9.605, 8.215], [4.738, 3.371, 6.34], [8.384, 1.12, 11.864], [9.74, 1.276, 9.576], [7.131, 2.637, 7.877], [1.788, 3.089, 7.4], [9.384, 5.84, 12.133], [5.706, 2.26, 7.11], [6.842, 6.506, 5.978], [7.232, 5.586, 10.363], [4.301, 9.381, 10.04], [8.803, 2.027, 10.631], [5.236, 6.937, 12.287], [4.876, 6.509, 10.762], [3.62, 4.043, 12.163], [2.16, 7.628, 10.53], [5.559, 10.296, 12.122], [1.926, 10.295, 10.333], [1.864, 0.449, 11.792], [10.19, 4.86, 11.129], [1.808, 2.898, 5.762], [3.081, 8.616, 6.622], [4.902, 10.0, 14.659], [1.15, 9.062, 24.906], [8.184, 2.819, 21.113], [4.65, 9.06, 24.902], [4.716, 0.211, 21.214], [-0.61, 6.993, 20.857], [4.466, 7.945, 20.732], [2.901, 2.662, 24.468], [9.59, 8.092, 18.903], [2.952, 1.38, 20.782], [1.252, 7.949, 20.412], [6.396, 0.273, 19.329], [2.903, 4.132, 23.077], [6.402, 4.131, 23.086], [4.78, 4.13, 19.518], [1.159, 6.619, 24.851], [8.193, 8.095, 21.021], [-0.6, 4.135, 23.09], [6.4, 2.658, 24.473], [6.791, 7.475, 12.282], [6.517, 2.985, 19.224], [8.15, 6.618, 24.858], [2.907, 6.638, 20.781], [-0.563, 1.675, 20.722], [6.01, 8.141, 15.928], [7.981, 10.107, 14.373], [1.114, 5.507, 21.231], [1.154, 3.81, 24.898], [6.404, 1.406, 22.887], [4.798, 9.45, 19.348], [2.908, 6.66, 22.892], [-0.607, 1.409, 22.892], [4.626, 2.781, 21.029], [4.653, 5.249, 23.374], [-0.602, 9.38, 23.092], [6.403, 6.658, 22.896], [5.318, 5.622, 13.237], [2.899, 9.38, 23.086], [8.148, 3.809, 24.906], [8.101, 4.232, 19.664], [0.961, 4.369, 19.289], [2.902, 7.911, 24.479], [1.007, 9.61, 19.164], [-0.6, 7.914, 24.486], [8.15, 5.25, 23.382], [1.098, 0.303, 21.213], [4.652, 1.366, 24.838], [6.4, 7.91, 24.482], [2.899, 1.405, 22.886], [8.145, 0.293, 21.21], [6.402, 9.378, 23.088], [4.652, 6.616, 24.852], [8.039, 9.548, 19.481], [-0.601, 2.662, 24.476], [4.862, 10.108, 17.233], [4.651, 10.494, 23.369], [-0.598, 6.661, 22.9], [8.148, 9.061, 24.91], [1.149, 10.497, 23.375], [4.648, 3.808, 24.899], [6.372, 6.902, 20.754], [3.843, 7.9, 17.993], [6.363, 5.466, 19.357], [8.114, 5.548, 21.267], [1.148, 1.37, 24.843], [8.149, 10.498, 23.376], [6.417, 1.647, 20.801], [1.153, 5.251, 23.376], [6.468, 8.233, 19.215], [8.146, 1.367, 24.849], [0.797, 5.914, 17.538], [4.665, 5.479, 21.242], [4.781, 3.871, 17.295], [1.586, 3.548, 17.447], [0.704, 0.135, 15.482], [9.745, 7.748, 15.979], [3.626, 2.202, 18.894], [8.225, 7.028, 11.199], [3.418, 1.825, 15.942], [1.374, 2.741, 20.5], [4.903, 3.285, 14.328], [4.34, 8.081, 12.938], [7.847, 9.774, 17.287], [5.703, 3.094, 15.986], [2.933, 5.151, 19.368], [8.463, 5.69, 17.386], [7.058, 4.051, 15.804], [6.104, 3.309, 11.99], [6.77, 10.001, 15.865], [2.905, 10.182, 19.531], [-0.689, 0.199, 19.316], [6.421, 1.431, 16.116], [9.263, 10.051, 12.902], [1.45, 0.798, 17.83], [2.58, 8.467, 15.233], [-0.726, 3.11, 19.183], [-0.118, 8.778, 13.876], [-0.698, 5.602, 19.452], [0.817, 8.962, 15.5], [2.561, 2.076, 17.409], [9.781, 6.777, 17.501], [4.235, 8.596, 16.352]]}, "run_times": ["melt and quench of 2 cells with the learned potential PET-MAD, 64 runs (174 atoms): 3,138 to 5,772 s each on 4 vCPUs (AMD EPYC, Intel Xeon).", "r²SCAN relaxation, 128 runs (174 atoms): 139 to 947 s each on 16 vCPUs (AMD EPYC, Intel Xeon).", "HSE06 single point, 4 runs (174 atoms): 534 to 1,585 s each on 16 vCPUs (AMD EPYC, Intel Xeon)."]}